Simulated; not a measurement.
{"formula": "KOsCl6", "space_group": "R-3", "property": "magnetic ground state among collinear orders", "method": {"name": "r²SCAN+rVV10", "program": "dft", "known_error": "On insulators without a U in our tests, it told rightly whether a magnet has a net moment or is an antiferromagnet in 124 of 135, missed measured ordered moments by 0.4 μB on average, and gave an order to 9 of 22 that really have none. Its competing phases and elements may have used any of our builds. Put on one zero, their energies agreed within 0.13 meV per atom in nine of ten, but about one magnetic run in fifty ended in another state."}, "notes": ["The moments are spins alone, and a site's is that within a sphere whose radius is about 0.4 of its atom's shortest bond. That holds only a third to three quarters of a 4d or 5d ion's spin.", "The values with spin–orbit coupling rest on a further run, with no atom moved and the spins started along c. All the others leave it out.", "Without a U, the gap in r²SCAN+rVV10 of a compound with moments on an open d shell can be several times too narrow.", "With spin–orbit coupling a gap in r²SCAN+rVV10 is usually too narrow, so it needn't be nearer the real one than the gap without.", "The magnetic orders were compared without spin–orbit coupling, which is strong on Os, and can change which is lowest."], "caution": "Some of these results are doubtful; see the notes after them.", "values": {"magnetic_order": "antiferromagnetic", "kind_of_order_is_decided_in_this_method": true, "net_moment_μB_per_formula_unit": 0.0, "site_moments_μB": {"Os": [1.59, -1.59], "Cl": [0.09, -0.09]}, "with_spin_orbit": {"sizes_of_spin_moments_μB": {"Os": 1.52}}, "without_it_on_the_same_k_points": {"sizes_of_spin_moments_μB": {"Os": 1.59}}, "list_of_orders": [{"order": "the ground state's order (spins opposed in all of the Os–Os pairs at 5.98 Å)", "energy_meV_per_magnetic_atom": -38}, {"order": "spins opposed in 2/3 of the Os–Os pairs at 5.98 Å", "energy_meV_per_magnetic_atom": -26}, {"order": "spins opposed in 1/3 of the Os–Os pairs at 5.98 Å", "energy_meV_per_magnetic_atom": -13.7}, {"order": "parallel spins", "energy_meV_per_magnetic_atom": 0}]}, "structure": {"cell": {"a": 9.184, "c": 8.189}, "sites": [["K", "3a", 0, 0, 0], ["Os", "3b", 0, 0, 0.5], ["Cl", "18f", 0.0539, 0.2253, 0.6643]], "relaxed_in": "r²SCAN+rVV10", "starting_structure": "a calculated one, made by putting other elements into a structure from the Materials Project or the Crystallography Open Database and relaxing it with the learned potential PET-OMat"}, "ground_state": {"method": "r²SCAN+rVV10", "program": "dft", "energy_above_hull_meV_per_atom": 10}, "notes_on_the_results": {"notes": ["By their coarse meshes of k-points, the list's energies can be several meV off.", "The crystal's strongest bonds, judged by their lengths, formed chains before its relaxation, and now form a three-dimensional network.", "The crystal lies 10 meV per atom above another structure of this formula, one from our own calculations in space group C2/c.", "Spins are opposed in all of the Os–Os pairs at 5.96 Å and in none at 7.61 Å. The spins form alternating (001) layers, 2.7 Å apart.", "This is the lowest state found from eight collinear starts. The list's distances and energies, per Os, are from rougher runs with fewer k-points, on the structure relaxed from parallel spins. With the two compared states relaxed and with the full k-points, this state lies 39 meV per Os below parallel spins. The list leaves out the state without moments, which lies at +788."]}}